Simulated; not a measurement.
{"material": "AuSb₂ on Ge(110)", "family": "metallic compounds on silicon and germanium", "design": {"semiconductor": "Ge", "face": "(110)", "contact": "AuSb2"}, "name": "AuSb₂ on Ge(110)", "semiconductor": "Ge", "semiconductor_face": "(110)", "contact": "AuSb2", "contact_structure": "relaxed from COD 9016730", "contact_space_group": "Pa-3", "spin": "none, so any magnetic order is left out", "terminating_element": null, "segregated_element": null, "method": "Periodic cells of alternating semiconductor and contact, each with two interfaces and its own orientation of the contact, which takes the strain. The learned potential PET-MAD chose each cell's endings and arrangement. Our DFT code then relaxed all but the semiconductor's middle in r²SCAN (PAW, 480 eV). A barrier joins r²SCAN's Fermi level to the bulk's HSE06 band edges through the electrostatic potential in that middle, with spin–orbit coupling in the valence edge. It and the interface energy are means of the cell's two interfaces. The interface energy is against the bulk semiconductor and the strained contact, whose strain energy is the learned potential's, at the chemical potentials given, which are in the middle of any range that is left free, and against the pure element for any added atoms. That with no reservoir has each cell at the potentials that favour it least, of those that the two crystals allow. A relaxation has settled once its forces are under 0.12 eV/Å and the next step promises under 0.03 eV, or once they are under 0.35 eV/Å and two steps have gained under 0.03 eV.", "check_against_measurements": {"summary": "This method failed its comparison with measurements on such contacts. Against published barriers of 12 compound contacts on Si and Ge, half of them sputtered nitrides and most with one reading, it was 0.30 eV off (root mean square). The difference between two contacts was 0.36 eV off, which is worse than the 0.26 eV of predicting none, and had the right sign in only 7 of 18 pairs that differ by 0.2 eV or more. Three of the nitrides, including the worst miss, had an amorphous layer at the interface, which the calculation lacks, but it fails without them too. SiGe and interface energies are unchecked. So these values are this method's, and aren't known to be a real contact's.", "properties": {}}, "known_limit": "In the comparison with measurements, six of the seven contacts on Ge whose electron barriers were calculated under 0.35 eV measure 0.49 to 0.60 eV. So a low calculated electron barrier on Ge, or a high one for holes, is probably not a real contact's.", "notes": ["with one cell, the barrier is that of the arrangement found, and another search could give a different one", "every interface is clean and at 0 K; the search lets the outer 3 to 4 Å of each crystal mix, which for a reactive metal can take up most or all of the contact, as that may be only 11 Å thick", "the search is short and can miss the lowest arrangement, and the barriers have no image lowering or band bending", "the k-mesh is shifted to leave out the zone's centre, so states at a band's very edge aren't sampled; a negative barrier means that the Fermi level lies in the band, and its size is rough", "VASP supplied the band edges' small steps from the k-mesh to the true extrema, and the spin–orbit shift"], "caution": "Some of these results are doubtful; see the notes after them.", "electron_barrier_eV": 0.55, "hole_barrier_eV": 0.1, "hse06_band_gap_eV": 0.65, "interface_energy_J_per_m2": 0.55, "interface_energy_with_no_reservoir_J_per_m2": 0.56, "values_are": "means over the cells", "cells_without_a_result": 0, "barrier_standard_error_eV": 0.14, "barrier_standard_error_is": "from the difference between a cell's two interfaces", "chemical_potentials_against_the_elements_eV": {"Ge": 0.0, "Au": -0.09, "Sb": -0.04}, "cells": [{"contact_face": "(110)", "contact_strains_percent": [3.2, 3.2], "area_angstrom2": 68.3, "formula": "Au10Ge75Sb22", "electron_barrier_eV": 0.55, "hole_barrier_eV": 0.1, "interface_energy_J_per_m2": 0.55, "rough_electron_barriers_at_the_semiconductors_upper_and_lower_faces_from_the_field_in_its_middle_eV": [0.7, 0.41], "k_mesh": [4, 4, 1], "largest_force_eV_per_angstrom": 0.055, "relaxation_settled": true, "thickest_mixed_layer_angstrom": 1.3, "contact_atoms": 32, "contact_atoms_over_3.6_angstrom_from_the_semiconductors": 17, "structure_from_the_learned_potential": {"lattice_angstrom": [[4.013, 5.676, 0.0], [-8.027, 5.676, 0.0], [3.061, -0.422, 38.181]], "species": ["Au", "Au", "Sb", "Sb", "Sb", "Sb", "Sb", "Sb", "Ge", "Ge", "Ge", "Ge", "Ge", "Ge", "Ge", "Ge", "Ge", "Ge", "Ge", "Ge", "Ge", "Ge", "Ge", "Ge", "Ge", "Ge", "Ge", "Ge", "Ge", "Ge", "Ge", "Ge", "Ge", "Ge", "Ge", "Ge", "Ge", "Ge", "Ge", "Ge", "Ge", "Ge", "Ge", "Ge", "Ge", "Ge", "Ge", "Ge", "Ge", "Ge", "Ge", "Ge", "Ge", "Ge", "Ge", "Ge", "Ge", "Ge", "Ge", "Ge", "Ge", "Ge", "Ge", "Ge", "Ge", "Ge", "Ge", "Ge", "Ge", "Ge", "Ge", "Ge", "Ge", "Ge", "Ge", "Ge", "Ge", "Ge", "Ge", "Ge", "Ge", "Ge", "Au", "Ge", "Sb", "Sb", "Au", "Sb", "Sb", "Sb", "Au", "Au", "Sb", "Sb", "Sb", "Sb", "Sb", "Au", "Au", "Sb", "Sb", "Au", "Au", "Sb", "Sb", "Sb", "Sb"], "cartesian_positions_angstrom": [[-5.951, 4.67, -15.176], [-1.929, 1.664, -15.008], [-5.474, 7.359, -14.779], [-2.481, 7.671, -14.673], [-0.057, 5.785, -14.185], [-4.109, 4.508, -12.545], [-1.929, 2.639, -12.415], [-4.033, 10.288, -12.362], [-5.942, 8.422, -12.234], [-2.11, 8.49, -12.132], [0.14, 4.235, -12.06], [-5.991, 7.115, -10.092], [-4.018, 5.642, -10.09], [-2.017, 7.074, -10.092], [-0.0, 5.645, -10.04], [1.996, 7.084, -10.015], [-8.013, 5.705, -9.964], [-2.001, 8.484, -8.056], [-6.003, 8.509, -8.05], [-4.028, 4.258, -8.045], [-2.021, 2.855, -8.027], [-3.997, 9.917, -8.006], [0.006, 4.248, -8.021], [-2.007, 7.095, -6.02], [-6.02, 7.095, -6.02], [2.007, 7.095, -6.02], [-4.013, 5.676, -6.02], [-8.027, 5.676, -6.02], [0.0, 5.676, -6.02], [-4.013, 4.257, -4.013], [-4.013, 9.932, -4.013], [0.0, 4.257, -4.013], [-2.007, 8.514, -4.013], [-6.02, 8.514, -4.013], [-2.007, 2.838, -4.013], [-2.007, 7.095, -2.007], [-6.02, 7.095, -2.007], [2.007, 7.095, -2.007], [-4.013, 5.676, -2.007], [-8.027, 5.676, -2.007], [0.0, 5.676, -2.007], [-4.013, 4.257, 0.0], [-4.013, 9.932, 0.0], [0.0, 4.257, 0.0], [-2.007, 8.514, 0.0], [-6.02, 8.514, 0.0], [-2.007, 2.838, 0.0], [-2.007, 7.095, 2.007], [-6.02, 7.095, 2.007], [2.007, 7.095, 2.007], [-4.013, 5.676, 2.007], [-8.027, 5.676, 2.007], [0.0, 5.676, 2.007], [-4.013, 4.257, 4.013], [-4.013, 9.932, 4.013], [0.0, 4.257, 4.013], [-2.007, 8.514, 4.013], [-6.02, 8.514, 4.013], [-2.007, 2.838, 4.013], [-2.007, 7.095, 6.02], [-6.02, 7.095, 6.02], [2.007, 7.095, 6.02], [-4.013, 5.676, 6.02], [-8.027, 5.676, 6.02], [0.0, 5.676, 6.02], [-4.0, 4.231, 7.998], [-2.024, 8.524, 8.012], [0.005, 4.255, 8.014], [-6.021, 8.5, 8.039], [-4.033, 9.96, 8.081], [-1.99, 2.81, 8.083], [-2.028, 7.049, 9.967], [-4.026, 5.629, 10.0], [0.048, 5.72, 9.98], [-6.029, 7.064, 10.046], [3.963, 5.702, 10.138], [-1.998, 1.55, 10.244], [-2.048, 8.582, 11.874], [-3.909, 4.078, 11.908], [0.083, 4.272, 11.957], [-6.006, 8.408, 12.094], [-4.075, 9.914, 12.168], [-1.847, 2.735, 12.584], [-4.229, 5.54, 13.816], [0.738, 6.284, 13.679], [-2.035, 7.094, 14.026], [-6.264, 7.0, 14.164], [-4.021, 10.603, 14.808], [-0.245, 2.958, 14.929], [-4.209, 4.222, 16.217], [-2.608, 8.488, 16.283], [1.271, 5.236, 16.088], [-5.014, 6.963, 16.635], [-1.151, 6.157, 17.419], [-1.348, 1.804, 17.348], [1.799, 3.94, 18.419], [-3.334, 9.79, 18.586], [-6.861, 6.872, 18.658], [-2.652, 4.06, 18.586], [-0.265, 7.638, 19.727], [-4.246, 6.154, 19.815], [-2.845, 8.35, 20.952], [1.235, 5.509, 20.718], [-1.131, 4.107, 20.905], [-0.434, 1.341, 20.868], [-5.452, 9.023, 22.043], [-5.426, 4.813, 22.102]]}, "structure_relaxed_in_r2scan": {"lattice_angstrom": [[4.013, 5.676, 0.0], [-8.027, 5.676, 0.0], [3.061, -0.393, 38.16]], "species": ["Au", "Au", "Sb", "Sb", "Sb", "Sb", "Sb", "Sb", "Ge", "Ge", "Ge", "Ge", "Ge", "Ge", "Ge", "Ge", "Ge", "Ge", "Ge", "Ge", "Ge", "Ge", "Ge", "Ge", "Ge", "Ge", "Ge", "Ge", "Ge", "Ge", "Ge", "Ge", "Ge", "Ge", "Ge", "Ge", "Ge", "Ge", "Ge", "Ge", "Ge", "Ge", "Ge", "Ge", "Ge", "Ge", "Ge", "Ge", "Ge", "Ge", "Ge", "Ge", "Ge", "Ge", "Ge", "Ge", "Ge", "Ge", "Ge", "Ge", "Ge", "Ge", "Ge", "Ge", "Ge", "Ge", "Ge", "Ge", "Ge", "Ge", "Ge", "Ge", "Ge", "Ge", "Ge", "Ge", "Ge", "Ge", "Ge", "Ge", "Ge", "Ge", "Au", "Ge", "Sb", "Sb", "Au", "Sb", "Sb", "Sb", "Au", "Au", "Sb", "Sb", "Sb", "Sb", "Sb", "Au", "Au", "Sb", "Sb", "Au", "Au", "Sb", "Sb", "Sb", "Sb"], "cartesian_positions_angstrom": [[-6.009, 4.67, -15.177], [-2.011, 1.647, -14.963], [-5.438, 7.342, -14.737], [-2.497, 7.677, -14.653], [-0.127, 5.759, -14.169], [-4.079, 4.486, -12.48], [-1.916, 2.626, -12.373], [-4.015, 10.302, -12.314], [-5.919, 8.444, -12.215], [-2.106, 8.491, -12.103], [0.143, 4.236, -12.033], [-5.98, 7.127, -10.08], [-4.02, 5.646, -10.059], [-2.022, 7.073, -10.071], [-0.004, 5.645, -10.022], [2.001, 7.07, -9.988], [-8.0, 5.718, -9.943], [-1.998, 8.489, -8.044], [-6.0, 8.52, -8.041], [-4.025, 4.257, -8.031], [-2.017, 2.858, -8.021], [-3.99, 9.925, -7.997], [0.007, 4.25, -8.013], [-2.007, 7.095, -6.02], [-6.02, 7.095, -6.02], [2.007, 7.095, -6.02], [-4.013, 5.676, -6.02], [-8.027, 5.676, -6.02], [0.0, 5.676, -6.02], [-4.013, 4.257, -4.013], [-4.013, 9.932, -4.013], [0.0, 4.257, -4.013], [-2.007, 8.514, -4.013], [-6.02, 8.514, -4.013], [-2.007, 2.838, -4.013], [-2.007, 7.095, -2.007], [-6.02, 7.095, -2.007], [2.007, 7.095, -2.007], [-4.013, 5.676, -2.007], [-8.027, 5.676, -2.007], [0.0, 5.676, -2.007], [-4.013, 4.257, 0.0], [-4.013, 9.932, 0.0], [0.0, 4.257, 0.0], [-2.007, 8.514, 0.0], [-6.02, 8.514, 0.0], [-2.007, 2.838, 0.0], [-2.007, 7.095, 2.007], [-6.02, 7.095, 2.007], [2.007, 7.095, 2.007], [-4.013, 5.676, 2.007], [-8.027, 5.676, 2.007], [0.0, 5.676, 2.007], [-4.013, 4.257, 4.013], [-4.013, 9.932, 4.013], [0.0, 4.257, 4.013], [-2.007, 8.514, 4.013], [-6.02, 8.514, 4.013], [-2.007, 2.838, 4.013], [-2.007, 7.095, 6.02], [-6.02, 7.095, 6.02], [2.007, 7.095, 6.02], [-4.013, 5.676, 6.02], [-8.027, 5.676, 6.02], [0.0, 5.676, 6.02], [-4.017, 4.241, 7.996], [-2.028, 8.526, 8.001], [0.006, 4.253, 8.002], [-6.02, 8.502, 8.034], [-4.033, 9.954, 8.071], [-2.003, 2.833, 8.072], [-2.041, 7.062, 9.956], [-4.034, 5.638, 9.995], [0.025, 5.732, 9.959], [-6.038, 7.078, 10.046], [3.967, 5.701, 10.126], [-2.002, 1.524, 10.19], [-2.063, 8.599, 11.853], [-3.916, 4.085, 11.886], [0.054, 4.274, 11.926], [-6.025, 8.442, 12.074], [-4.082, 9.946, 12.176], [-1.85, 2.691, 12.53], [-4.202, 5.524, 13.821], [0.696, 6.282, 13.653], [-2.051, 7.112, 14.006], [-6.256, 7.002, 14.101], [-3.987, 10.574, 14.841], [-0.248, 2.936, 14.912], [-4.19, 4.205, 16.224], [-2.579, 8.46, 16.308], [1.31, 5.214, 16.047], [-5.012, 6.929, 16.553], [-1.049, 6.202, 17.449], [-1.319, 1.776, 17.334], [1.775, 3.921, 18.418], [-3.366, 9.742, 18.599], [-6.812, 6.832, 18.62], [-2.592, 4.101, 18.572], [-0.194, 7.659, 19.759], [-4.226, 6.133, 19.83], [-2.862, 8.335, 20.979], [1.244, 5.499, 20.727], [-1.127, 4.092, 20.936], [-0.414, 1.33, 20.818], [-5.488, 8.998, 22.062], [-5.472, 4.823, 22.061]]}}], "notes_on_the_results": {"notes": ["at hole barriers under 0.02 eV the Fermi level is inside r²SCAN's own valence band, whose holes may hold the barrier up"]}, "run_times": ["structure search with the learned potential PET-MAD (107 atoms): 536 s on 16 vCPUs (AMD EPYC).", "r²SCAN relaxation in our DFT code (107 atoms): 117 s on 16 vCPUs (AMD EPYC).", "r²SCAN single point in our DFT code (107 atoms): 617 s on 16 vCPUs (AMD EPYC)."]}